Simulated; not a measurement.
{"formula": "CuGaTeS", "space_group": "Cc", "property": "spontaneous polarisation and its reversal", "method": {"name": "r²SCAN, with a search for a non-polar structure from which the Berry phase could be followed, at 0 K", "program": "The DFT code, with our own scripts for that search", "known_error": "The error of these figures isn't known, since our tests against measurement counted no such run."}, "notes": ["Of six far references that were found, DFT was given only the two that a learned potential, PET-OMat, chose after relaxing each itself. No value here is the potential's.", "References were sought only in the crystal's primitive cell. An antipolar order that needs a larger cell wasn't tried, and could lie far lower, even below the crystal.", "The search can miss a real ferroelectric, as in our tests it did NaNO₂, which reverses by turning its groups.", "The values leave out spin–orbit coupling.", "The remaining notes are on the crystal's structure and ground state.", "r²SCAN puts Cu's and Ag's filled d levels too high, so such a compound's gap is typically 0.6 to 1.1 eV too narrow, and can close."], "caution": "Some of these results are doubtful; see the notes after them.", "structure": {"cell": {"a": 8.021, "b": 8.025, "c": 6.854, "beta": 124.91}, "sites": [["Cu", "4a", 0, 0.1517, 0], ["Ga", "4a", 0.0433, 0.3916, 0.4996], ["Te", "4a", 0.1456, 0.1189, 0.7502], ["S", "4a", 0.1524, 0.3752, 0.2495]], "relaxed_in": "r²SCAN", "starting_structure": "a calculated one from the Open Quantum Materials Database"}, "values": {"spontaneous_polarisation_μC_per_cm2": null, "switching_barrier_upper_bound_meV_per_atom": null, "polar_well_depth_upper_bound_meV_per_atom": null, "ideal_switching_field_upper_bound_MV_per_cm": null}, "ground_state": {"method": "r²SCAN", "program": "dft", "energy_above_hull_meV_per_atom": 40, "magnetic_order": "none"}, "notes_on_the_results": {"notes": ["This run failed a check, so its figures are only in these notes, as calculated, and aren't given as values. The non-polar structure that was found is so distant that, without a firm path to it, it says little of the polar well.", "No polarisation or barrier is given. The reference is a non-polar structure halfway to the reversed crystal, but it has no gap, or one under 0.15 eV, in r²SCAN (whose gaps are usually too narrow). Each atom is taken straight to a nearby place of its kind in the reversed copy, so routes on which a group turns far, and most on which layers slide, aren't tried.", "Relaxed with its symmetry held, the reference has space group C2/c, and came out 482 meV per atom above the crystal.", "With its own axes and origin, it has a = 8.497 Å, b = 7.146 Å, c = 7.118 Å and beta = 114.1°, with Cu at 4e (0, 0.2747, 0.25), Ga at 4e (0, 0.716, 0.25), Te at 4a (0, 0, 0) and S at 4b (0, 0.5, 0).", "Another reference, in space group Imma, lies 594 meV per atom above the crystal. It gives no polarisation, since it has no gap, or one under 0.15 eV, in r²SCAN (whose gaps are usually too narrow).", "The reference lies so high that it says little of how firmly the crystal is polar, and no depth is given for the polar well.", "The search found only far references, which take a large shear, or a shift of over 1.2 Å for some atom or 0.56 Å as a root mean square. A real crystal may well not switch by so long a route."]}, "run_times": {"this_property": ["The learned potential PET-OMat, screening of polarisation-switching paths (8 atoms, 6 paths): 41 s on 4 vCPUs (AMD EPYC).", "r²SCAN relaxation, 6 runs (8 atoms): from 19 s (5×5×5 k-mesh, 12 steps) to 51 s (420 k-points, 13 steps) on 16 vCPUs (AMD EPYC), summing to 2.9 min.", "r²SCAN single point (8 atoms, 420 k-points): 15 s on 16 vCPUs (AMD EPYC).", "Together these used 53 vCPU-minutes."]}}